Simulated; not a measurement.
{"formula": "HfNbSn", "space_group": "I4/mmm", "property": "optical response and colour of a metal", "method": {"name": "r²SCAN", "program": "dft", "known_error": "In our tests on 21 metals, its reflectance near 633 nm missed the measured one by 4 percentage points in the median, but by 19 to 28 in copper, TiN and AuAl₂, and in an earlier test by 38 in VN."}, "notes": ["The spectrum is that of independent particles, without local fields or spin–orbit coupling. The free electrons' damping isn't calculated, but taken as 0.1 eV. The transitions between bands are smeared by 0.1 eV, and their lifetimes, which would smooth peaks and dips, are left out.", "A reflectance is a flat surface's at normal incidence, and the colour is that of its mirror reflection in daylight. They and ε are means over polarisations. The film is free-standing and has that mean ε, and the sunlight is AM1.5G. The sphere is far smaller than the wavelength, and a value for a range is a mean over photon energy.", "The lowest plasmon is taken as the first energy at which ε₁ rises through zero with an ε₂ under 2, or under 5 if that zero is sharp. The strongest peak of energy loss can lie far higher. Over 8 eV ε₁ often grazes zero, so the plasmon can be many eV wide, and another zero could have counted. Its energy hasn't been tested against measurement."], "structure": {"cell": {"a": 4.05, "c": 15.275}, "sites": [["Hf", "4e", 0, 0, 0.1697], ["Nb", "4c", 0, 0.5, 0], ["Sn", "4e", 0, 0, 0.3609]], "relaxed_in": "r²SCAN", "starting_structure": "a calculated one from the Alexandria database"}, "values": {"unscreened_plasma_energy_of_free_electrons_eV": 3.76, "least_unscreened_plasma_energy_over_polarisations_eV": 3.59, "polarisation_of_plasmon_and_onset": "none, as they are those of the mean ε", "lowest_plasmon_eV": 18.03, "interband_onset_eV": null, "reflectance_percent": {"450 nm": 49, "550 nm": 53, "633 nm": 55, "650 nm": 54}, "permittivity_at_633_nm": {"ε1": 2.5, "ε2": 24}, "interband_ε2": {"0.5 eV": 51, "0.75 eV": 46, "1 eV": 32, "1.25 eV": 25, "1.5 eV": 23, "2 eV": 23, "3 eV": 15, "5 eV": 9.4}, "colour_CIELAB": {"L*": 78, "a*": -1, "b*": 4, "C*": 4}, "sunlight_absorbed_by_an_opaque_piece_percent": 44, "daylight_through_a_10_nm_film_percent": 22, "width_of_hyperbolic_range_eV": 0.0, "absorption_of_a_small_sphere_in_water_um2_per_um3": {"400 to 700 nm": 14, "700 to 1350 nm": 5.1}, "mean_interband_ε2_from_800_to_2500_nm": 35}, "ground_state": {"method": "r²SCAN", "program": "dft", "energy_above_hull_meV_per_atom": 0, "magnetic_order": "none"}, "notes_on_the_results": {"notes": ["The free electrons' plasma energy is 3.76 eV (3.8 across c and 3.6 along c). The mean ε₁ first rises through zero at 1.18 eV, but with an ε₂ of 27 that is too damped to count as a plasmon. The lowest zero that is sharp, or has little loss, is the plasmon at 18.03 eV.", "Up to 8 eV, the mean ε₂ of the transitions between bands has local peaks of 14 at 4.0 eV and 11 at 6.4 eV. It is already over 1 at 0.3 eV, the lowest energy that is looked at, so no onset is given. A clear window, in which it stays under 1 just above the plasmon, is looked for only where the plasmon lies under 5 eV.", "Between 0.5 and 5 eV, a small sphere of it in water absorbs with its most prominent peak at 3.52 eV, where its cross-section for each volume is 32 μm² per μm³ and ε is 0.18 + 10i for the polarisation that absorbs most. By 5 eV that cross-section has risen further, to 48. The sphere's plasmon needs ε₁ near −3.5 and a small ε₂.", "From 4.40 eV to 5.04 eV, ε₁ is negative for one polarisation and positive for another, and that is the widest of several such stretches. But to count as hyperbolic it has to be larger in size than ε₂ in both, and no such range is 0.05 eV wide. Within that stretch it comes nearest at 4.60 eV, where ε is −1.2 + 11i across c and 1.1 + 7.7i along c."]}, "run_times": {"this_property": ["r²SCAN single point with independent-particle optics (6 atoms, 512 k-points, 57 empty bands): 10 min on 4 vCPUs (AMD EPYC)."]}}